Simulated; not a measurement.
{"formula": "MgCd3O4", "space_group": "Pmmm", "property": "point defect", "of": {"defect": "interstitial Cd"}, "method": {"name": "HSE06 supercell at one k-point, with the atoms held where r²SCAN left them after a search in PBEsol, and corrected for its size", "program": "VASP 6.6.1, with our DFT code for the band gap and the permittivities, and pydefect 0.10.1 for the correction"}, "notes": ["Charges from +2 to 0 were calculated, in a supercell of 80 atoms whose images lie 10.3 Å apart. There, at one mean-value k-point, away from Γ, VASP relaxed six defect structures with PBEsol, and then, with r²SCAN, the best at each charge that the defect held. A relaxation stops, often at its first step in the second functional, once it is predicted to gain under 4 meV more in the first or 8 meV in the second, and that gain is counted. One that runs out of steps may have up to 50 meV left. The size correction (after Kumagai and Oba) uses a static permittivity of 17 to 71 by axis.", "Only its likeliest places were calculated, so a lower one may have been missed. Only the nearest neighbours are listed, so longer bonds may be left out.", "A shallow level's depth isn't the hybrid's own, since the model takes its mass and permittivity from the study in r²SCAN.", "The remaining notes are on the crystal's structure and ground state.", "The gap of an oxide of Zn, Cd, In or tetravalent Sn in r²SCAN is often half the real one."], "caution": "Some of these results are doubtful; see the notes after them.", "values": {"host_band_gap_eV": 1.29, "stable_charges": [2, 1, 0], "further_charges_may_be_stable": true, "transition_levels": [{"charges": "+2/+1", "above_valence_band_eV": 1.27, "below_conduction_band_eV": 0.01, "kind": "shallow donor"}, {"charges": "+1/0", "above_valence_band_eV": 1.29, "below_conduction_band_eV": 0.0, "kind": "shallow donor"}]}, "structure": {"cell": {"a": 3.233, "b": 4.614, "c": 6.56}, "sites": [["Mg", "1a", 0, 0, 0], ["Cd", "1c", 0, 0, 0.5], ["Cd", "2t", 0.5, 0.5, 0.2448], ["O", "1e", 0, 0.5, 0], ["O", "1g", 0, 0.5, 0.5], ["O", "2s", 0.5, 0, 0.2247]], "relaxed_in": "r²SCAN", "starting_structure": "a calculated one from the Open Quantum Materials Database"}, "ground_state": {"method": "r²SCAN", "program": "our DFT code", "energy_above_hull_meV_per_atom": 66, "magnetic_order": "none"}, "notes_on_the_results": {"notes": ["VASP then ran HSE06 on two of the defect's structures and on the perfect cell, with the atoms held. Those are the states that were stable in r²SCAN or might become so, and the hybrid hasn't tested any other charge. The valence-band top is the perfect cell's highest level, moved by r²SCAN's step from its k-point to the true top, and the gap of 1.3 eV is HSE06's by our DFT code.", "As the Fermi level rises through the gap, the defect's charge goes from +2 to +1, then 0. (+2/+1) is shallow: no deeper state of its electron was found, and a hydrogen-like model with a calculated band mass of 0.19 free-electron masses binds it by roughly 0.013 eV. (+1/0) is shallow: no deeper state of its electron was found, and a hydrogen-like model with a calculated band mass of 0.19 free-electron masses binds it by under 0.01 eV. No negative state was found to be stable in the gap.", "Counting from the valence-band top, the study from r²SCAN's energies, in the same gap, has (+2/+1) shallow, about 0.013 eV from the conduction-band bottom by a hydrogen-like model; (+1/0) shallow, under 0.01 eV from the conduction-band bottom by a hydrogen-like model.", "At a charge of +2, it has 5 O at 2.17 to 2.65 Å and 1 Mg at 2.46 Å, and one Mg atom has moved 1.8 Å away from it.", "In HSE06 some of the charge is in a band at a charge of +1, so that state is left out.", "No run was made at a negative charge, since the search stops where PBEsol shows no level of the defect's own for more electrons, so such a state isn't ruled out.", "These further numbers aren't settled. A state at a charge of +1 isn't counted, since some of the charge is in a band. If it is counted, then by HSE06's own states, at +2 and +1, (+2/+1) lies 0.55 eV inside the conduction band. The energy of so spread an electron depends on the cell. At its one k-point, the perfect crystal's lowest empty level lies 0.98 eV above the conduction-band bottom, and the electron gains up to 0.13 eV by exchange with itself.", "Another form of this crystal is 5 meV per atom lower, so this one may be unstable to a distortion that this supercell can't hold."], "on_the_method": {"known_error": "This sort of defect wasn't checked systematically, but donors' levels deeper than 0.1 eV were 0.3 eV from measured ones on average, and anion vacancies' 0.5 eV."}}, "run_times": {"this_property": ["Our DFT code, r²SCAN single point (8 atoms, 96 k-points): 7 s on 4 vCPUs (Intel Xeon).", "Our DFT code, HSE06 single point with band energies (8 atoms, 144 k-points, bands at 3 k-points): 56 s on 16 vCPUs (Intel Xeon).", "Our DFT code, r²SCAN single point with band energies (8 atoms, 250 k-points, bands at 4 k-points): 12 s on 4 vCPUs (Intel Xeon).", "Our DFT code, r²SCAN DFPT Γ-point phonons, permittivity and Born charges with their ground state (8 atoms, 360 k-points, further k-points of its own for the field's response): 77 s on 16 vCPUs (Intel Xeon).", "Our DFT code, r²SCAN DFPT Γ-point phonons with their ground state (8 atoms, 1,540 k-points): 74 s on 16 vCPUs (Intel Xeon).", "pydefect, finite-size charge corrections, 7 runs: 2 to 3 s each on 4 vCPUs (AMD EPYC), summing to 17 s.", "Its runs, timed or not, include those on the perfect crystal, and the semilocal search for the defect's structures."]}}